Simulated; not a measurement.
{"material": "amorphous Be₂La₂O₅ on GaN", "family": "amorphous insulators on GaN and silicon carbide", "design": {"channel": "GaN", "host": "Be", "guest": "La", "share": 0.5, "nitrogen": 0}, "what": "one periodic stack of amorphous Be₂La₂O₅ and GaN(0001), with two interfaces", "formula": "Be26Ga120La26H18N120O74", "method": "Quenched from the melt with the learned potential PET-MAD, and partly relaxed in r²SCAN with the channel's inner planes held. The barriers use this stack's line-up, HSE06 edges for the channel, and dielectric-dependent PBE0 edges for the vibrating glass. The channel is two mirrored halves, whose backs are capped with hydrogen and face each other across a gap.", "check_against_measurements": {"summary": "Barriers for holes were compared with 18 photoemission values from three groups, mostly of simple oxides on GaN. A change of insulator within one group's values was 0.63 eV off, against 1.03 eV for predicting no change, but among the metal oxides alone it was hardly better than predicting no change. Barriers for electrons failed the same check (1.6 eV off, no better than no change), and oxynitrides, the interface's own dipole and the other properties are unchecked.", "properties": {"barrier for holes": {"bar": "missed, with an error in a change of 0.63 eV, where 0.5 was allowed and predicting no change gives 1.03", "least_change_taken_as_resolved": "0.65 eV"}}, "failed": {"barrier for electrons": "an error in a change of 1.63 eV, against a bar of 0.50 and 1.60 for predicting no change"}}, "known_limit": "Against 12 measured cases on GaN and SiC, ten of this method's conduction edges were within about 0.8 eV, as often high as low. MgO's was about 3 eV too low, and that of an oxide of Al and Ti 1.5 eV too high. So a change in the barrier for electrons between insulators was no better than predicting none.", "caveats": ["By our own rule, a cell is partly crystallised if its cations' strongest Bragg peak is over half a perfect crystal's. Glassy ones have 0.15 to 0.4 of it, and some lie between.", "The hybrid's gaps of these glasses can miss those of real films by about 2 eV either way. Silica's is 9.9 eV against a measured 8.9 (Afanas'ev and Stesmans, 2000), and MgO's barriers on GaN are 2.3 eV for holes and 0.1 for electrons, against a measured 1.2 and 2.8 (Supardan and colleagues, 2019)."], "against_photoemission": "This very pair wasn't compared. In the check's La₂O₃ on GaN, the barrier for holes is 0.97 eV below one group's measured value. This design may miss by another amount.", "quench_ps": 14.1, "partly_crystallised": false, "strongest_bragg_peak_of_the_cations": 0.159, "barriers_ev": {"electrons": 2.245, "holes": 0.499}, "r2scan_gap_at_one_k_point_ev": 2.271, "largest_force_left_ev_angstrom": 0.049, "structure_from_learned_potential": {"lattice_angstrom": [[9.567, 5.524, 0.0], [-9.567, 5.524, 0.0], [0.0, 0.0, 46.648]], "sites_fractional": [["Ga", 0.0017, 0.5064, 0.6013], ["Ga", 0.1683, 0.8321, 0.6004], ["Ga", 0.9991, 0.992, 0.6016], ["Ga", 0.1645, 0.3291, 0.5999], ["Ga", 0.3298, 0.6654, 0.6], ["Ga", 0.3359, 0.1621, 0.6018], ["Ga", 0.4992, 0.5042, 0.6021], ["Ga", 0.6699, 0.8342, 0.6019], ["Ga", 0.4966, 0.9934, 0.6021], ["Ga", 0.6763, 0.3336, 0.6017], ["Ga", 0.8239, 0.6577, 0.6], ["Ga", 0.8342, 0.1679, 0.5977], ["N", 0.167, 0.666, 0.5863], ["N", 0.3344, 0.9978, 0.5864], ["N", 0.1662, 0.1621, 0.5886], ["N", 0.3303, 0.4974, 0.5871], ["N", 0.5008, 0.8291, 0.5881], ["N", 0.5045, 0.3354, 0.5901], ["N", 0.6626, 0.6676, 0.5869], ["N", 0.8369, 0.0024, 0.5878], ["N", 0.6645, 0.1606, 0.588], ["N", 0.8354, 0.4985, 0.586], ["N", 0.9969, 0.8263, 0.5878], ["N", 0.9994, 0.3352, 0.5882], ["Ga", 0.1667, 0.6667, 0.5451], ["Ga", 0.3335, 0.9996, 0.5454], ["Ga", 0.1669, 0.1656, 0.5461], ["Ga", 0.3338, 0.5003, 0.5455], ["Ga", 0.5002, 0.8329, 0.546], ["Ga", 0.5007, 0.334, 0.5468], ["Ga", 0.6658, 0.6667, 0.5455], ["Ga", 0.8337, 0.9994, 0.5454], ["Ga", 0.6651, 0.1657, 0.5455], ["Ga", 0.8337, 0.4999, 0.5451], ["Ga", 0.9997, 0.832, 0.5458], ["Ga", 0.0006, 0.3347, 0.5453], ["N", 0.0, 0.5, 0.5321], ["N", 0.1667, 0.8333, 0.5321], ["N", 0.0, 0.0, 0.5321], ["N", 0.1667, 0.3333, 0.5321], ["N", 0.3333, 0.6667, 0.5321], ["N", 0.3333, 0.1667, 0.5321], ["N", 0.5, 0.5, 0.5321], ["N", 0.6667, 0.8333, 0.5321], ["N", 0.5, 0.0, 0.5321], ["N", 0.6667, 0.3333, 0.5321], ["N", 0.8333, 0.6667, 0.5321], ["N", 0.8333, 0.1667, 0.5321], ["Ga", 0.0, 0.5, 0.4901], ["Ga", 0.1667, 0.8333, 0.4901], ["Ga", 0.0, 0.0, 0.4901], ["Ga", 0.1667, 0.3333, 0.4901], ["Ga", 0.3333, 0.6667, 0.4901], ["Ga", 0.3333, 0.1667, 0.4901], ["Ga", 0.5, 0.5, 0.4901], ["Ga", 0.6667, 0.8333, 0.4901], ["Ga", 0.5, 0.0, 0.4901], ["Ga", 0.6667, 0.3333, 0.4901], ["Ga", 0.8333, 0.6667, 0.4901], ["Ga", 0.8333, 0.1667, 0.4901], ["N", 0.1667, 0.6667, 0.4764], ["N", 0.3333, 1.0, 0.4764], ["N", 0.1667, 0.1667, 0.4764], ["N", 0.3333, 0.5, 0.4764], ["N", 0.5, 0.8333, 0.4764], ["N", 0.5, 0.3333, 0.4764], ["N", 0.6667, 0.6667, 0.4764], ["N", 0.8333, 1.0, 0.4764], ["N", 0.6667, 0.1667, 0.4764], ["N", 0.8333, 0.5, 0.4764], ["N", 0.0, 0.8333, 0.4764], ["N", 1.0, 0.3333, 0.4764], ["Ga", 0.1667, 0.6667, 0.4345], ["Ga", 0.3333, 1.0, 0.4345], ["Ga", 0.1667, 0.1667, 0.4345], ["Ga", 0.3333, 0.5, 0.4345], ["Ga", 0.5, 0.8333, 0.4345], ["Ga", 0.5, 0.3333, 0.4345], ["Ga", 0.6667, 0.6667, 0.4345], ["Ga", 0.8333, 1.0, 0.4345], ["Ga", 0.6667, 0.1667, 0.4345], ["Ga", 0.8333, 0.5, 0.4345], ["Ga", 0.0, 0.8333, 0.4345], ["Ga", 1.0, 0.3333, 0.4345], ["N", 0.0, 0.5, 0.4207], ["N", 0.1667, 0.8333, 0.4207], ["N", 0.0, 0.0, 0.4207], ["N", 0.1667, 0.3333, 0.4207], ["N", 0.3333, 0.6667, 0.4207], ["N", 0.3333, 0.1667, 0.4207], ["N", 0.5, 0.5, 0.4207], ["N", 0.6667, 0.8333, 0.4207], ["N", 0.5, 0.0, 0.4207], ["N", 0.6667, 0.3333, 0.4207], ["N", 0.8333, 0.6667, 0.4207], ["N", 0.8333, 0.1667, 0.4207], ["Ga", 0.0, 0.5, 0.3788], ["Ga", 0.1667, 0.8333, 0.3788], ["Ga", 0.0, 0.0, 0.3788], ["Ga", 0.1667, 0.3333, 0.3788], ["Ga", 0.3333, 0.6667, 0.3788], ["Ga", 0.3333, 0.1667, 0.3788], ["Ga", 0.5, 0.5, 0.3788], ["Ga", 0.6667, 0.8333, 0.3788], ["Ga", 0.5, 0.0, 0.3788], ["Ga", 0.6667, 0.3333, 0.3788], ["Ga", 0.8333, 0.6667, 0.3788], ["Ga", 0.8333, 0.1667, 0.3788], ["N", 0.1667, 0.6667, 0.3651], ["N", 0.3333, 1.0, 0.3651], ["N", 0.1667, 0.1667, 0.3651], ["N", 0.3333, 0.5, 0.3651], ["N", 0.5, 0.8333, 0.3651], ["N", 0.5, 0.3333, 0.3651], ["N", 0.6667, 0.6667, 0.3651], ["N", 0.8333, 1.0, 0.3651], ["N", 0.6667, 0.1667, 0.3651], ["N", 0.8333, 0.5, 0.3651], ["N", 0.0, 0.8333, 0.3651], ["N", 1.0, 0.3333, 0.3651], ["H", 0.3333, 1.0, 0.3432], ["H", 0.1667, 0.1667, 0.3432], ["H", 0.3333, 0.5, 0.3432], ["H", 0.5, 0.8333, 0.3432], ["H", 0.6667, 0.6667, 0.3432], ["H", 0.6667, 0.1667, 0.3432], ["H", 0.8333, 0.5, 0.3432], ["H", 0.0, 0.8333, 0.3432], ["H", 1.0, 0.3333, 0.3432], ["Ga", 0.0019, 0.4965, 0.9993], ["Ga", 0.1694, 0.83, 0.9974], ["Ga", 0.0008, 0.0034, 0.9966], ["Ga", 0.1665, 0.3347, 0.0032], ["Ga", 0.3425, 0.6649, 0.0], ["Ga", 0.331, 0.1647, 0.0018], ["Ga", 0.495, 0.4894, 0.0008], ["Ga", 0.6692, 0.8383, 0.999], ["Ga", 0.4999, 0.9982, 0.0094], ["Ga", 0.6597, 0.3269, 0.0027], ["Ga", 0.8293, 0.6604, 0.9962], ["Ga", 0.8362, 0.1695, 0.0017], ["N", 0.1705, 0.6644, 0.0121], ["N", 0.331, 0.9964, 0.0142], ["N", 0.1641, 0.164, 0.014], ["N", 0.336, 0.4985, 0.0152], ["N", 0.5031, 0.8334, 0.0152], ["N", 0.4968, 0.3283, 0.0163], ["N", 0.6646, 0.665, 0.0115], ["N", 0.8361, 0.0013, 0.0134], ["N", 0.6674, 0.1645, 0.0155], ["N", 0.8327, 0.4967, 0.0123], ["N", 0.9994, 0.8311, 0.0105], ["N", 0.9996, 0.3346, 0.0159], ["Ga", 0.1671, 0.6663, 0.0548], ["Ga", 0.3305, 0.9992, 0.0568], ["Ga", 0.1652, 0.1655, 0.0558], ["Ga", 0.334, 0.4998, 0.0564], ["Ga", 0.5006, 0.8309, 0.0571], ["Ga", 0.4994, 0.3332, 0.057], ["Ga", 0.667, 0.6663, 0.0545], ["Ga", 0.8345, 1.0, 0.0553], ["Ga", 0.6689, 0.1683, 0.0575], ["Ga", 0.8344, 0.501, 0.055], ["Ga", 0.9995, 0.8332, 0.0538], ["Ga", 0.0002, 0.3343, 0.0567], ["N", 0.0, 0.5, 0.0694], ["N", 0.1667, 0.8333, 0.0694], ["N", 0.0, 0.0, 0.0694], ["N", 0.1667, 0.3333, 0.0694], ["N", 0.3333, 0.6667, 0.0694], ["N", 0.3333, 0.1667, 0.0694], ["N", 0.5, 0.5, 0.0694], ["N", 0.6667, 0.8333, 0.0694], ["N", 0.5, 0.0, 0.0694], ["N", 0.6667, 0.3333, 0.0694], ["N", 0.8333, 0.6667, 0.0694], ["N", 0.8333, 0.1667, 0.0694], ["Ga", 0.0, 0.5, 0.1114], ["Ga", 0.1667, 0.8333, 0.1114], ["Ga", 0.0, 0.0, 0.1114], ["Ga", 0.1667, 0.3333, 0.1114], ["Ga", 0.3333, 0.6667, 0.1114], ["Ga", 0.3333, 0.1667, 0.1114], ["Ga", 0.5, 0.5, 0.1114], ["Ga", 0.6667, 0.8333, 0.1114], ["Ga", 0.5, 0.0, 0.1114], ["Ga", 0.6667, 0.3333, 0.1114], ["Ga", 0.8333, 0.6667, 0.1114], ["Ga", 0.8333, 0.1667, 0.1114], ["N", 0.1667, 0.6667, 0.1251], ["N", 0.3333, 1.0, 0.1251], ["N", 0.1667, 0.1667, 0.1251], ["N", 0.3333, 0.5, 0.1251], ["N", 0.5, 0.8333, 0.1251], ["N", 0.5, 0.3333, 0.1251], ["N", 0.6667, 0.6667, 0.1251], ["N", 0.8333, 1.0, 0.1251], ["N", 0.6667, 0.1667, 0.1251], ["N", 0.8333, 0.5, 0.1251], ["N", 0.0, 0.8333, 0.1251], ["N", 1.0, 0.3333, 0.1251], ["Ga", 0.1667, 0.6667, 0.167], ["Ga", 0.3333, 1.0, 0.167], ["Ga", 0.1667, 0.1667, 0.167], ["Ga", 0.3333, 0.5, 0.167], ["Ga", 0.5, 0.8333, 0.167], ["Ga", 0.5, 0.3333, 0.167], ["Ga", 0.6667, 0.6667, 0.167], ["Ga", 0.8333, 1.0, 0.167], ["Ga", 0.6667, 0.1667, 0.167], ["Ga", 0.8333, 0.5, 0.167], ["Ga", 0.0, 0.8333, 0.167], ["Ga", 1.0, 0.3333, 0.167], ["N", 0.0, 0.5, 0.1808], ["N", 0.1667, 0.8333, 0.1808], ["N", 0.0, 0.0, 0.1808], ["N", 0.1667, 0.3333, 0.1808], ["N", 0.3333, 0.6667, 0.1808], ["N", 0.3333, 0.1667, 0.1808], ["N", 0.5, 0.5, 0.1808], ["N", 0.6667, 0.8333, 0.1808], ["N", 0.5, 0.0, 0.1808], ["N", 0.6667, 0.3333, 0.1808], ["N", 0.8333, 0.6667, 0.1808], ["N", 0.8333, 0.1667, 0.1808], ["Ga", 0.0, 0.5, 0.2227], ["Ga", 0.1667, 0.8333, 0.2227], ["Ga", 0.0, 0.0, 0.2227], ["Ga", 0.1667, 0.3333, 0.2227], ["Ga", 0.3333, 0.6667, 0.2227], ["Ga", 0.3333, 0.1667, 0.2227], ["Ga", 0.5, 0.5, 0.2227], ["Ga", 0.6667, 0.8333, 0.2227], ["Ga", 0.5, 0.0, 0.2227], ["Ga", 0.6667, 0.3333, 0.2227], ["Ga", 0.8333, 0.6667, 0.2227], ["Ga", 0.8333, 0.1667, 0.2227], ["N", 0.1667, 0.6667, 0.2364], ["N", 0.3333, 1.0, 0.2364], ["N", 0.1667, 0.1667, 0.2364], ["N", 0.3333, 0.5, 0.2364], ["N", 0.5, 0.8333, 0.2364], ["N", 0.5, 0.3333, 0.2364], ["N", 0.6667, 0.6667, 0.2364], ["N", 0.8333, 1.0, 0.2364], ["N", 0.6667, 0.1667, 0.2364], ["N", 0.8333, 0.5, 0.2364], ["N", 0.0, 0.8333, 0.2364], ["N", 1.0, 0.3333, 0.2364], ["H", 0.3333, 1.0, 0.2583], ["H", 0.1667, 0.1667, 0.2583], ["H", 0.3333, 0.5, 0.2583], ["H", 0.5, 0.8333, 0.2583], ["H", 0.6667, 0.6667, 0.2583], ["H", 0.6667, 0.1667, 0.2583], ["H", 0.8333, 0.5, 0.2583], ["H", 0.0, 0.8333, 0.2583], ["H", 1.0, 0.3333, 0.2583], ["O", 0.7693, 0.8297, 0.8087], ["O", 0.2549, 0.882, 0.7336], ["Be", 0.8209, 0.5361, 0.8698], ["O", 0.5822, 0.42, 0.7756], ["La", 0.753, 0.3922, 0.8031], ["O", 0.4832, 0.4428, 0.9619], ["O", 0.5916, 0.2038, 0.6957], ["Be", 0.3961, 0.7976, 0.8204], ["O", 0.5314, 0.8242, 0.8058], ["O", 0.8577, 0.4637, 0.7603], ["La", 0.0399, 0.521, 0.7288], ["O", 0.8626, 0.0183, 0.6839], ["La", 0.2358, 0.2629, 0.9305], ["Be", 0.5057, 0.5146, 0.7839], ["La", 0.762, 0.612, 0.7441], ["Be", 0.7498, 0.29, 0.6982], ["La", 0.9791, 0.3271, 0.8715], ["O", 0.8498, 0.2086, 0.9633], ["O", 0.3823, 0.2466, 0.7022], ["Be", 0.4904, 0.0909, 0.828], ["O", 0.9764, 0.9604, 0.6408], ["Be", 0.2248, 0.8548, 0.7005], ["O", 0.2361, 0.9104, 0.7864], ["O", 0.1823, 0.3046, 0.849], ["O", 0.5322, 0.5708, 0.8169], ["O", 0.5902, 0.6674, 0.7645], ["O", 0.0124, 0.5343, 0.6409], ["Be", 0.5981, 0.5196, 0.8399], ["O", 0.4764, 0.2767, 0.9174], ["O", 0.3891, 0.6246, 0.7109], ["O", 0.7536, 0.0646, 0.7696], ["La", 0.848, 0.8216, 0.8609], ["O", 0.6157, 0.7566, 0.8564], ["O", 0.1804, 0.3496, 0.6399], ["Be", 0.3381, 0.9775, 0.6501], ["O", 0.342, 0.4293, 0.7741], ["O", 0.917, 0.3288, 0.8224], ["O", 0.118, 0.909, 0.8367], ["La", 0.3526, 0.2028, 0.8641], ["O", 0.2765, 0.6487, 0.8289], ["La", 0.0217, 0.9252, 0.79], ["O", 0.1469, 0.5403, 0.8823], ["Be", 0.8411, 0.9438, 0.6551], ["Be", 0.6119, 0.0854, 0.7169], ["O", 0.083, 0.3499, 0.7485], ["O", 0.397, 0.6746, 0.9627], ["O", 0.1949, 0.8368, 0.9583], ["Be", 0.4341, 0.1406, 0.6954], ["O", 0.1863, 0.8214, 0.6396], ["La", 0.1717, 0.7484, 0.8619], ["O", 0.0272, 0.1394, 0.8042], ["Be", 0.601, 0.7378, 0.8213], ["O", 0.9097, 0.2569, 0.656], ["Be", 0.7197, 0.8004, 0.7764], ["Be", 0.1107, 0.9002, 0.7333], ["O", 0.3385, 0.1668, 0.9627], ["Be", 0.0579, 0.1666, 0.8364], ["La", 0.3968, 0.0318, 0.9277], ["La", 0.3749, 0.5552, 0.8624], ["La", 0.1614, 0.0931, 0.6757], ["O", 0.4952, 0.4303, 0.8631], ["Be", 0.8461, 0.1477, 0.6811], ["O", 0.1411, 0.0534, 0.7472], ["Be", 0.3134, 0.4961, 0.6433], ["O", 0.6753, 0.8657, 0.9601], ["La", 0.3068, 0.4029, 0.7251], ["O", 0.0181, 0.7579, 0.7537], ["Be", 0.1701, 0.6684, 0.6529], ["La", 0.5957, 0.4175, 0.6663], ["La", 0.8083, 0.039, 0.9276], ["La", 0.2233, 0.6156, 0.9311], ["Be", 0.6579, 0.2311, 0.8817], ["O", 0.7942, 0.186, 0.7093], ["O", 0.809, 0.8383, 0.909], ["O", 0.3663, 0.5217, 0.9121], ["La", 0.9395, 0.6965, 0.6699], ["O", 0.0043, 0.0206, 0.9568], ["O", 0.9284, 0.0799, 0.8572], ["O", 0.7681, 0.6118, 0.6371], ["O", 0.6085, 0.14, 0.8023], ["La", 0.5847, 0.6497, 0.9358], ["O", 0.5515, 0.0995, 0.7472], ["Be", 0.1799, 0.7906, 0.7623], ["O", 0.6962, 0.865, 0.6408], ["O", 0.0091, 0.2774, 0.9191], ["La", 0.7667, 0.0527, 0.8181], ["O", 0.1627, 0.6977, 0.6868], ["O", 0.3315, 0.1233, 0.64], ["O", 0.724, 0.3372, 0.6393], ["O", 0.4681, 0.9616, 0.6405], ["O", 0.2962, 0.6317, 0.6409], ["O", 0.9341, 0.6713, 0.885], ["O", 0.5538, 0.1719, 0.8574], ["O", 0.1519, 0.3515, 0.9647], ["La", 0.9263, 0.0961, 0.7364], ["La", 0.0081, 0.8376, 0.9306], ["Be", 0.267, 0.9599, 0.8181], ["O", 0.206, 0.6545, 0.7639], ["Be", 0.0059, 0.3219, 0.9523], ["O", 0.8392, 0.8672, 0.7548], ["O", 0.331, 0.9925, 0.6839], ["O", 0.7562, 0.5586, 0.8417], ["O", 0.1124, 0.2754, 0.6923], ["O", 0.2065, 0.0466, 0.9059], ["Be", 0.8758, 0.3902, 0.6548], ["Be", 0.4885, 0.3044, 0.9516], ["Be", 0.6398, 0.1029, 0.7717], ["O", 0.7877, 0.3896, 0.881], ["La", 0.3827, 0.1449, 0.7653], ["O", 0.0038, 0.4769, 0.9586], ["O", 0.0677, 0.8817, 0.7005], ["O", 0.8152, 0.6391, 0.9563], ["O", 0.3789, 0.9205, 0.8328], ["O", 0.3686, 0.131, 0.8173], ["Be", 0.0658, 0.3038, 0.6632], ["O", 0.5605, 0.9275, 0.7111], ["O", 0.7193, 0.5929, 0.6973], ["La", 0.7874, 0.3903, 0.9335], ["O", 0.6735, 0.1561, 0.9087], ["La", 0.4481, 0.7802, 0.75], ["La", 0.1513, 0.4222, 0.7955], ["La", 0.5013, 0.8017, 0.6716], ["O", 0.4598, 0.5119, 0.6415], ["O", 0.8545, 0.4366, 0.6875], ["O", 0.2968, 0.8215, 0.9033], ["O", 0.6129, 0.2853, 0.9646]]}, "structure_after_r2scan": {"lattice_angstrom": [[9.567, 5.524, 0.0], [-9.567, 5.524, 0.0], [0.0, 0.0, 46.648]], "sites_fractional": [["Ga", 0.0022, 0.5092, 0.6014], ["Ga", 0.1686, 0.835, 0.6005], ["Ga", 0.9986, 0.9949, 0.6019], ["Ga", 0.1643, 0.3317, 0.5999], ["Ga", 0.33, 0.6682, 0.6002], ["Ga", 0.3354, 0.1647, 0.6016], ["Ga", 0.4989, 0.5062, 0.6019], ["Ga", 0.6697, 0.8366, 0.6022], ["Ga", 0.4967, 0.9966, 0.6022], ["Ga", 0.6765, 0.336, 0.6016], ["Ga", 0.8241, 0.6603, 0.6002], ["Ga", 0.8343, 0.1704, 0.5988], ["N", 0.1676, 0.6688, 0.5863], ["N", 0.3344, 0.0004, 0.5863], ["N", 0.1657, 0.1647, 0.5884], ["N", 0.3301, 0.5, 0.5869], ["N", 0.5007, 0.8318, 0.5881], ["N", 0.5046, 0.3377, 0.5898], ["N", 0.6625, 0.67, 0.5868], ["N", 0.8365, 0.0048, 0.5878], ["N", 0.6651, 0.163, 0.588], ["N", 0.836, 0.5012, 0.5859], ["N", 0.997, 0.8292, 0.5879], ["N", 0.9991, 0.3374, 0.5882], ["Ga", 0.1668, 0.6671, 0.5453], ["Ga", 0.3335, 0.9999, 0.5455], ["Ga", 0.1667, 0.1659, 0.5462], ["Ga", 0.3336, 0.5006, 0.5456], ["Ga", 0.5003, 0.8332, 0.5463], ["Ga", 0.5009, 0.3343, 0.5469], ["Ga", 0.6658, 0.6671, 0.5457], ["Ga", 0.8337, 0.0001, 0.5457], ["Ga", 0.6655, 0.1658, 0.5458], ["Ga", 0.8339, 0.5004, 0.5453], ["Ga", 0.9997, 0.8324, 0.5461], ["Ga", 0.0002, 0.3347, 0.5457], ["N", 0.0, 0.5, 0.5321], ["N", 0.1667, 0.8333, 0.5321], ["N", 0.0, 0.0, 0.5321], ["N", 0.1667, 0.3333, 0.5321], ["N", 0.3333, 0.6667, 0.5321], ["N", 0.3333, 0.1667, 0.5321], ["N", 0.5, 0.5, 0.5321], ["N", 0.6667, 0.8333, 0.5321], ["N", 0.5, 0.0, 0.5321], ["N", 0.6667, 0.3333, 0.5321], ["N", 0.8333, 0.6667, 0.5321], ["N", 0.8333, 0.1667, 0.5321], ["Ga", 0.0, 0.5, 0.4901], ["Ga", 0.1667, 0.8333, 0.4901], ["Ga", 0.0, 0.0, 0.4901], ["Ga", 0.1667, 0.3333, 0.4901], ["Ga", 0.3333, 0.6667, 0.4901], ["Ga", 0.3333, 0.1667, 0.4901], ["Ga", 0.5, 0.5, 0.4901], ["Ga", 0.6667, 0.8333, 0.4901], ["Ga", 0.5, 0.0, 0.4901], ["Ga", 0.6667, 0.3333, 0.4901], ["Ga", 0.8333, 0.6667, 0.4901], ["Ga", 0.8333, 0.1667, 0.4901], ["N", 0.1667, 0.6667, 0.4764], ["N", 0.3333, 1.0, 0.4764], ["N", 0.1667, 0.1667, 0.4764], ["N", 0.3333, 0.5, 0.4764], ["N", 0.5, 0.8333, 0.4764], ["N", 0.5, 0.3333, 0.4764], ["N", 0.6667, 0.6667, 0.4764], ["N", 0.8333, 1.0, 0.4764], ["N", 0.6667, 0.1667, 0.4764], ["N", 0.8333, 0.5, 0.4764], ["N", 0.0, 0.8333, 0.4764], ["N", 1.0, 0.3333, 0.4764], ["Ga", 0.1667, 0.6667, 0.4345], ["Ga", 0.3333, 1.0, 0.4345], ["Ga", 0.1667, 0.1667, 0.4345], ["Ga", 0.3333, 0.5, 0.4345], ["Ga", 0.5, 0.8333, 0.4345], ["Ga", 0.5, 0.3333, 0.4345], ["Ga", 0.6667, 0.6667, 0.4345], ["Ga", 0.8333, 1.0, 0.4345], ["Ga", 0.6667, 0.1667, 0.4345], ["Ga", 0.8333, 0.5, 0.4345], ["Ga", 0.0, 0.8333, 0.4345], ["Ga", 1.0, 0.3333, 0.4345], ["N", 0.0, 0.5, 0.4207], ["N", 0.1667, 0.8333, 0.4207], ["N", 0.0, 0.0, 0.4207], ["N", 0.1667, 0.3333, 0.4207], ["N", 0.3333, 0.6667, 0.4207], ["N", 0.3333, 0.1667, 0.4207], ["N", 0.5, 0.5, 0.4207], ["N", 0.6667, 0.8333, 0.4207], ["N", 0.5, 0.0, 0.4207], ["N", 0.6667, 0.3333, 0.4207], ["N", 0.8333, 0.6667, 0.4207], ["N", 0.8333, 0.1667, 0.4207], ["Ga", 0.0, 0.5, 0.3788], ["Ga", 0.1667, 0.8333, 0.3788], ["Ga", 0.0, 0.0, 0.3788], ["Ga", 0.1667, 0.3333, 0.3788], ["Ga", 0.3333, 0.6667, 0.3788], ["Ga", 0.3333, 0.1667, 0.3788], ["Ga", 0.5, 0.5, 0.3788], ["Ga", 0.6667, 0.8333, 0.3788], ["Ga", 0.5, 0.0, 0.3788], ["Ga", 0.6667, 0.3333, 0.3788], ["Ga", 0.8333, 0.6667, 0.3788], ["Ga", 0.8333, 0.1667, 0.3788], ["N", 0.1667, 0.6667, 0.3651], ["N", 0.3333, 1.0, 0.3651], ["N", 0.1667, 0.1667, 0.3651], ["N", 0.3333, 0.5, 0.3651], ["N", 0.5, 0.8333, 0.3651], ["N", 0.5, 0.3333, 0.3651], ["N", 0.6667, 0.6667, 0.3651], ["N", 0.8333, 1.0, 0.3651], ["N", 0.6667, 0.1667, 0.3651], ["N", 0.8333, 0.5, 0.3651], ["N", 0.0, 0.8333, 0.3651], ["N", 1.0, 0.3333, 0.3651], ["H", 0.3333, 1.0, 0.3432], ["H", 0.1667, 0.1667, 0.3432], ["H", 0.3333, 0.5, 0.3432], ["H", 0.5, 0.8333, 0.3432], ["H", 0.6667, 0.6667, 0.3432], ["H", 0.6667, 0.1667, 0.3432], ["H", 0.8333, 0.5, 0.3432], ["H", 0.0, 0.8333, 0.3432], ["H", 1.0, 0.3333, 0.3432], ["Ga", 0.0008, 0.4974, 0.9988], ["Ga", 0.1687, 0.831, 0.9971], ["Ga", 0.0006, 0.0044, 0.9966], ["Ga", 0.1662, 0.3364, 0.003], ["Ga", 0.3417, 0.6662, 0.9998], ["Ga", 0.3315, 0.1664, 0.0015], ["Ga", 0.4955, 0.4914, 0.0009], ["Ga", 0.6694, 0.8403, 0.9991], ["Ga", 0.5001, 0.9994, 0.0088], ["Ga", 0.6607, 0.3285, 0.0028], ["Ga", 0.8294, 0.6618, 0.9961], ["Ga", 0.8365, 0.1704, 0.0017], ["N", 0.1698, 0.6653, 0.0121], ["N", 0.3311, 0.9976, 0.014], ["N", 0.1645, 0.1657, 0.0139], ["N", 0.336, 0.5, 0.0152], ["N", 0.5029, 0.8345, 0.0152], ["N", 0.4972, 0.3297, 0.0164], ["N", 0.6651, 0.6668, 0.0117], ["N", 0.8366, 0.0027, 0.0136], ["N", 0.6677, 0.1654, 0.0155], ["N", 0.833, 0.4985, 0.0125], ["N", 0.9993, 0.8323, 0.0107], ["N", 0.9995, 0.3362, 0.0159], ["Ga", 0.1669, 0.6663, 0.0545], ["Ga", 0.3305, 0.9993, 0.0564], ["Ga", 0.1651, 0.1658, 0.0555], ["Ga", 0.334, 0.5, 0.0562], ["Ga", 0.5006, 0.8312, 0.0568], ["Ga", 0.4993, 0.3333, 0.0568], ["Ga", 0.6671, 0.6667, 0.0544], ["Ga", 0.8346, 0.0002, 0.0552], ["Ga", 0.6688, 0.1682, 0.0572], ["Ga", 0.8345, 0.5013, 0.0549], ["Ga", 0.9993, 0.8333, 0.0536], ["Ga", 0.0001, 0.3346, 0.0565], ["N", 0.0, 0.5, 0.0694], ["N", 0.1667, 0.8333, 0.0694], ["N", 0.0, 0.0, 0.0694], ["N", 0.1667, 0.3333, 0.0694], ["N", 0.3333, 0.6667, 0.0694], ["N", 0.3333, 0.1667, 0.0694], ["N", 0.5, 0.5, 0.0694], ["N", 0.6667, 0.8333, 0.0694], ["N", 0.5, 0.0, 0.0694], ["N", 0.6667, 0.3333, 0.0694], ["N", 0.8333, 0.6667, 0.0694], ["N", 0.8333, 0.1667, 0.0694], ["Ga", 0.0, 0.5, 0.1114], ["Ga", 0.1667, 0.8333, 0.1114], ["Ga", 0.0, 0.0, 0.1114], ["Ga", 0.1667, 0.3333, 0.1114], ["Ga", 0.3333, 0.6667, 0.1114], ["Ga", 0.3333, 0.1667, 0.1114], ["Ga", 0.5, 0.5, 0.1114], ["Ga", 0.6667, 0.8333, 0.1114], ["Ga", 0.5, 0.0, 0.1114], ["Ga", 0.6667, 0.3333, 0.1114], ["Ga", 0.8333, 0.6667, 0.1114], ["Ga", 0.8333, 0.1667, 0.1114], ["N", 0.1667, 0.6667, 0.1251], ["N", 0.3333, 1.0, 0.1251], ["N", 0.1667, 0.1667, 0.1251], ["N", 0.3333, 0.5, 0.1251], ["N", 0.5, 0.8333, 0.1251], ["N", 0.5, 0.3333, 0.1251], ["N", 0.6667, 0.6667, 0.1251], ["N", 0.8333, 1.0, 0.1251], ["N", 0.6667, 0.1667, 0.1251], ["N", 0.8333, 0.5, 0.1251], ["N", 0.0, 0.8333, 0.1251], ["N", 1.0, 0.3333, 0.1251], ["Ga", 0.1667, 0.6667, 0.167], ["Ga", 0.3333, 1.0, 0.167], ["Ga", 0.1667, 0.1667, 0.167], ["Ga", 0.3333, 0.5, 0.167], ["Ga", 0.5, 0.8333, 0.167], ["Ga", 0.5, 0.3333, 0.167], ["Ga", 0.6667, 0.6667, 0.167], ["Ga", 0.8333, 1.0, 0.167], ["Ga", 0.6667, 0.1667, 0.167], ["Ga", 0.8333, 0.5, 0.167], ["Ga", 0.0, 0.8333, 0.167], ["Ga", 1.0, 0.3333, 0.167], ["N", 0.0, 0.5, 0.1808], ["N", 0.1667, 0.8333, 0.1808], ["N", 0.0, 0.0, 0.1808], ["N", 0.1667, 0.3333, 0.1808], ["N", 0.3333, 0.6667, 0.1808], ["N", 0.3333, 0.1667, 0.1808], ["N", 0.5, 0.5, 0.1808], ["N", 0.6667, 0.8333, 0.1808], ["N", 0.5, 0.0, 0.1808], ["N", 0.6667, 0.3333, 0.1808], ["N", 0.8333, 0.6667, 0.1808], ["N", 0.8333, 0.1667, 0.1808], ["Ga", 0.0, 0.5, 0.2227], ["Ga", 0.1667, 0.8333, 0.2227], ["Ga", 0.0, 0.0, 0.2227], ["Ga", 0.1667, 0.3333, 0.2227], ["Ga", 0.3333, 0.6667, 0.2227], ["Ga", 0.3333, 0.1667, 0.2227], ["Ga", 0.5, 0.5, 0.2227], ["Ga", 0.6667, 0.8333, 0.2227], ["Ga", 0.5, 0.0, 0.2227], ["Ga", 0.6667, 0.3333, 0.2227], ["Ga", 0.8333, 0.6667, 0.2227], ["Ga", 0.8333, 0.1667, 0.2227], ["N", 0.1667, 0.6667, 0.2364], ["N", 0.3333, 1.0, 0.2364], ["N", 0.1667, 0.1667, 0.2364], ["N", 0.3333, 0.5, 0.2364], ["N", 0.5, 0.8333, 0.2364], ["N", 0.5, 0.3333, 0.2364], ["N", 0.6667, 0.6667, 0.2364], ["N", 0.8333, 1.0, 0.2364], ["N", 0.6667, 0.1667, 0.2364], ["N", 0.8333, 0.5, 0.2364], ["N", 0.0, 0.8333, 0.2364], ["N", 1.0, 0.3333, 0.2364], ["H", 0.3333, 1.0, 0.2583], ["H", 0.1667, 0.1667, 0.2583], ["H", 0.3333, 0.5, 0.2583], ["H", 0.5, 0.8333, 0.2583], ["H", 0.6667, 0.6667, 0.2583], ["H", 0.6667, 0.1667, 0.2583], ["H", 0.8333, 0.5, 0.2583], ["H", 0.0, 0.8333, 0.2583], ["H", 1.0, 0.3333, 0.2583], ["O", 0.7584, 0.8278, 0.8082], ["O", 0.2534, 0.8933, 0.7332], ["Be", 0.8119, 0.5381, 0.8692], ["O", 0.5865, 0.4277, 0.7771], ["La", 0.756, 0.3989, 0.803], ["O", 0.4846, 0.4478, 0.9622], ["O", 0.5924, 0.218, 0.696], ["Be", 0.386, 0.7986, 0.8194], ["O", 0.5227, 0.826, 0.8052], ["O", 0.8568, 0.4708, 0.7598], ["La", 0.0422, 0.5311, 0.7297], ["O", 0.8569, 0.0246, 0.6842], ["La", 0.2394, 0.2728, 0.9304], ["Be", 0.5008, 0.5126, 0.7838], ["La", 0.757, 0.615, 0.7441], ["Be", 0.7514, 0.3022, 0.6984], ["La", 0.9719, 0.3289, 0.8714], ["O", 0.8498, 0.2085, 0.9634], ["O", 0.382, 0.258, 0.7027], ["Be", 0.4817, 0.0931, 0.8284], ["O", 0.9756, 0.9709, 0.641], ["Be", 0.2252, 0.865, 0.7002], ["O", 0.2278, 0.9211, 0.7857], ["O", 0.1727, 0.3059, 0.8482], ["O", 0.5196, 0.5718, 0.8166], ["O", 0.5778, 0.6632, 0.7642], ["O", 0.0147, 0.5396, 0.6409], ["Be", 0.5895, 0.5211, 0.8389], ["O", 0.487, 0.289, 0.9181], ["O", 0.3861, 0.6381, 0.7116], ["O", 0.7421, 0.0703, 0.7693], ["La", 0.8389, 0.8218, 0.8604], ["O", 0.6068, 0.7611, 0.8558], ["O", 0.1793, 0.3552, 0.6397], ["Be", 0.3384, 0.9873, 0.6501], ["O", 0.3374, 0.4049, 0.7737], ["O", 0.9159, 0.3299, 0.8222], ["O", 0.1107, 0.9135, 0.8364], ["La", 0.3399, 0.2052, 0.8626], ["O", 0.2682, 0.6496, 0.8285], ["La", 0.0126, 0.9269, 0.7891], ["O", 0.1407, 0.5442, 0.8826], ["Be", 0.8389, 0.9514, 0.6553], ["Be", 0.6111, 0.1007, 0.7176], ["O", 0.0824, 0.3578, 0.7492], ["O", 0.3938, 0.6783, 0.9625], ["O", 0.1906, 0.8375, 0.958], ["Be", 0.4339, 0.1513, 0.6961], ["O", 0.1871, 0.8268, 0.6395], ["La", 0.1664, 0.752, 0.8613], ["O", 0.0176, 0.1389, 0.804], ["Be", 0.5913, 0.7394, 0.8208], ["O", 0.9071, 0.261, 0.6553], ["Be", 0.7072, 0.7973, 0.776], ["Be", 0.1081, 0.9101, 0.7326], ["O", 0.3402, 0.1726, 0.9625], ["Be", 0.0462, 0.1658, 0.8364], ["La", 0.396, 0.0406, 0.9257], ["La", 0.37, 0.5604, 0.8622], ["La", 0.1623, 0.1032, 0.6761], ["O", 0.489, 0.4323, 0.8626], ["Be", 0.8445, 0.1559, 0.6814], ["O", 0.1307, 0.0597, 0.746], ["Be", 0.3138, 0.5011, 0.6431], ["O", 0.675, 0.8693, 0.9604], ["La", 0.3045, 0.414, 0.7248], ["O", 0.0142, 0.7647, 0.7523], ["Be", 0.1722, 0.6757, 0.653], ["La", 0.5962, 0.4229, 0.6663], ["La", 0.8084, 0.0431, 0.9272], ["La", 0.2191, 0.6204, 0.9307], ["Be", 0.6497, 0.2324, 0.8813], ["O", 0.7931, 0.1968, 0.7094], ["O", 0.8026, 0.8386, 0.909], ["O", 0.3646, 0.5255, 0.9122], ["La", 0.9403, 0.7009, 0.6704], ["O", 0.0022, 0.0199, 0.957], ["O", 0.9187, 0.0806, 0.8573], ["O", 0.7703, 0.6197, 0.6372], ["O", 0.603, 0.1463, 0.8035], ["La", 0.5824, 0.654, 0.9358], ["O", 0.5479, 0.1174, 0.7476], ["Be", 0.1776, 0.8022, 0.7615], ["O", 0.6935, 0.8709, 0.6409], ["O", 0.0081, 0.2814, 0.9191], ["La", 0.7553, 0.0513, 0.8178], ["O", 0.1668, 0.7078, 0.6867], ["O", 0.3291, 0.1289, 0.6397], ["O", 0.725, 0.343, 0.639], ["O", 0.4682, 0.9711, 0.6405], ["O", 0.2984, 0.6373, 0.6408], ["O", 0.9249, 0.6712, 0.8853], ["O", 0.5351, 0.1626, 0.8593], ["O", 0.15, 0.3541, 0.9647], ["La", 0.9198, 0.1019, 0.7368], ["La", 0.0052, 0.8397, 0.93], ["Be", 0.2582, 0.9641, 0.8175], ["O", 0.2072, 0.6696, 0.764], ["Be", 0.0034, 0.3245, 0.9521], ["O", 0.8264, 0.8687, 0.7545], ["O", 0.3329, 0.0038, 0.6838], ["O", 0.7488, 0.5633, 0.8412], ["O", 0.1092, 0.2847, 0.6921], ["O", 0.2073, 0.0567, 0.9055], ["Be", 0.8762, 0.3973, 0.6545], ["Be", 0.4906, 0.3092, 0.9521], ["Be", 0.6316, 0.1135, 0.7722], ["O", 0.7785, 0.3903, 0.8794], ["La", 0.3762, 0.1632, 0.7659], ["O", 0.9996, 0.4784, 0.9584], ["O", 0.0692, 0.8907, 0.6995], ["O", 0.8161, 0.6416, 0.9564], ["O", 0.3685, 0.9218, 0.8315], ["O", 0.3621, 0.1359, 0.8173], ["Be", 0.0637, 0.3107, 0.6627], ["O", 0.5583, 0.9434, 0.7113], ["O", 0.7183, 0.5982, 0.6971], ["La", 0.7817, 0.3943, 0.9323], ["O", 0.6753, 0.1605, 0.9079], ["La", 0.4453, 0.7966, 0.7502], ["La", 0.1504, 0.4142, 0.7963], ["La", 0.5001, 0.8145, 0.6725], ["O", 0.4573, 0.5105, 0.641], ["O", 0.8565, 0.4461, 0.687], ["O", 0.2909, 0.8258, 0.9028], ["O", 0.6148, 0.2892, 0.9649]]}, "definitions": "The barrier for holes is the channel's valence edge less the insulator's, and that for electrons is the insulator's conduction edge less the channel's. By our own rule, the glass's valence edge passes over one filled level for every 20 anions, which in oxides usually puts it 0.2 to 0.7 eV under the highest, and with nitrogen can put it further. Its conduction edge passes over up to as many empty levels that are spread over fewer than ten atoms.", "run_times": ["r²SCAN and HSE06 on the channel's crystal (4 atoms): 11 s on 16 vCPUs (Intel Xeon).", "melt, quench and vibrations of the glass with PET-MAD, 6 runs (108 atoms): 2,300 to 4,019 s each on 4 vCPUs (AMD EPYC).", "r²SCAN relaxation of the glass in the DFT code, 6 runs (108 atoms): 173 to 615 s each on 16 vCPUs (AMD EPYC, Intel Xeon).", "levels of the glass in the DFT code, once with HSE06 and twice with dielectric-dependent PBE0, 6 runs (108 atoms): 226 to 389 s each on 16 vCPUs (AMD EPYC, Intel Xeon).", "melt and quench of the insulator on the channel with PET-MAD, 10 runs (294 atoms): 801 to 4,355 s each on 16 vCPUs (AMD EPYC, Intel Xeon).", "r²SCAN relaxation of the stack in the DFT code, 10 runs (384 atoms): 479 to 1,226 s each on 16 vCPUs (AMD EPYC, Intel Xeon)."]}